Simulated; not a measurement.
{"formula": "Ra4Mn3AmO12", "space_group": "R-3m", "property": "magnetic ground state among collinear orders", "method": {"name": "r²SCAN+U (U = 1.7 eV on Mn)", "program": "dft", "known_error": "On oxides and halides with a U in our tests, it told rightly whether a magnet has a net moment or is an antiferromagnet in 158 of 184, missed measured ordered moments by 0.3 μB on average, and gave an order to 10 of 11 that really have none."}, "notes": ["The moments are spins alone, and a site's is that within a sphere whose radius is about 0.4 of its atom's shortest bond.", "A label such as Mn1 counts that element's sites, in the structure's order.", "The values with spin–orbit coupling rest on a further run, with no atom moved and the spins started along c. All the others leave it out.", "Nearly all the compounds of Am and Ra from which the hull is built are copies of like elements' compounds, so a missing competing phase is likelier than usual.", "A partly filled 5f shell has several states in r²SCAN, and a calculation can end in one that is up to 0.1 eV per atom above the lowest, with another gap and another ranking of the magnetic orders. In our tests against measurement, r²SCAN bound trivalent americium too weakly, by about 0.8 eV for each Am atom, and tetravalent by 0.4. So it can make americium divalent where it really isn't.", "The moments on americium are the spins alone, without the orbital moment. In trivalent americium, the usual kind, the orbital moment cancels the spin, so americium may really have no moment.", "r²SCAN puts the filled 5f levels of americium too high and the empty ones too low, so the real gap may be much wider than r²SCAN's, as it was by 1.5 to 2 eV in our tests of three dioxides.", "With spin–orbit coupling a gap in r²SCAN+U is usually too narrow, so it needn't be nearer the real one than the gap without."], "caution": "Some of these results are doubtful; see the notes after them.", "structure": {"cell": {"a": 5.915, "c": 28.721}, "sites": [["Ra", "6c", 0, 0, 0.2158], ["Ra", "6c", 0, 0, 0.3693], ["Mn", "3a", 0, 0, 0], ["Mn", "6c", 0, 0, 0.0877], ["Am", "3b", 0, 0, 0.5], ["O", "18h", 0.1427, 0.8573, 0.9575], ["O", "18h", 0.1565, 0.8435, 0.1231]], "relaxed_in": "r²SCAN+U (U = 1.7 eV on Mn)", "starting_structure": "a guess, made by putting other elements into another crystal's structure, with its cell estimated from like compounds, by learned potentials and a fit to DFT's volumes"}, "values": {"magnetic_order": "antiferromagnetic", "kind_of_order_is_decided_in_this_method": true, "net_moment_μB_per_formula_unit": 0.0, "site_moments_μB": {"Mn1": [2.56, -2.56], "Mn2": [2.62, -2.62], "Am": [4.51, -4.51], "O2": [0.03, -0.03]}, "with_spin_orbit": {"sizes_of_spin_moments_μB": {"Mn": 2.6, "Am": 4.29}}, "without_it_on_the_same_k_points": {"sizes_of_spin_moments_μB": {"Mn": 2.6, "Am": 4.51}}, "list_of_orders": [{"order": "the ground state's order (spins opposed in all of the Mn1–Mn2 pairs at 2.54 Å and 2/3 of the Am–Mn2 pairs at 4.09 Å)", "energy_meV_per_magnetic_atom": -81}, {"order": "spins opposed in all of the Mn1–Mn2 pairs at 2.54 Å and 1/3 of the Am–Mn2 pairs at 4.09 Å", "energy_meV_per_magnetic_atom": -73}, {"order": "spins opposed in none of the Mn1–Mn2 pairs at 2.54 Å and 2/3 of the Am–Mn2 pairs at 4.09 Å", "energy_meV_per_magnetic_atom": -69}, {"order": "parallel spins", "energy_meV_per_magnetic_atom": 0}, {"order": "spins opposed in all of the Mn1–Mn2 pairs at 2.54 Å and all of the Am–Mn2 pairs at 4.09 Å", "energy_meV_per_magnetic_atom": 10.3}, {"order": "Am opposed to Mn (spins opposed in none of the Mn1–Mn2 pairs at 2.54 Å and all of the Am–Mn2 pairs at 4.09 Å)", "energy_meV_per_magnetic_atom": 23}]}, "ground_state": {"method": "r²SCAN+U", "program": "dft", "energy_above_hull_meV_per_atom": 0}, "notes_on_the_results": {"notes": ["By their coarse meshes of k-points, the list's energies can be several meV off.", "Spins are opposed in all of the Mn1–Mn2 pairs at 2.52 Å. The pairs that O bridges at over 140° are Am–O–Mn at 4.10 Å (178°), 2/3 opposed.", "This is the lowest state found from 22 collinear starts. The list's distances and energies, per Mn or Am atom, are from rougher runs with fewer k-points, on the structure to which parallel spins first relaxed. With the two compared states relaxed and with the full k-points, this state lies 42 meV per Mn or Am atom below parallel spins. The list leaves out further states, from −60 up. In the list, the states at 0, +10.3 and +23 are metals.", "The starting structure's symmetry leaves electrons in a partly filled degenerate level, which this order's lower symmetry splits. Parallel spins weren't found with it split alike, so the difference between the two isn't a coupling of spins alone.", "In its magnetic order, a distortion strains the crystal by up to 0.5% and shifts atoms by up to 0.03 Å, which is averaged out in the structure that is given. Before that averaging, Am has 6 O (4 at 2.18 and 2 at 2.24 Å); Mn2 has 6 O at 1.89 to 1.97 Å.", "A run that starts from free atoms' orbitals, with high parallel spins, ends instead in a metal. Before DFT's relaxation, which may have begun from a structure that a learned potential had relaxed, that lies 8 meV per atom above the lowest state that a search of the orbitals finds.", "The ground state's band edges weren't searched for again with spin–orbit coupling, so its gap with that may be too wide."]}}